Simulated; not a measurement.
{"material": "Ru on α-Ga₂O₃(0001)", "family": "contacts to zinc oxide and gallium oxide", "design": {"semiconductor": "alpha-Ga2O3", "face": "(0001)", "contact": "Ru"}, "name": "Ru on α-Ga₂O₃(0001)", "semiconductor": "alpha-Ga2O3", "semiconductor_face": "(0001)", "contact": "Ru", "contact_structure": "hcp", "contact_space_group": "P6_3/mmc", "spin": "none, so any magnetic order is left out", "terminating_element": null, "segregated_element": null, "method": "Periodic cells of alternating semiconductor and contact, each with two interfaces and its own orientation of the contact, which takes the strain. The learned potential PET-MAD chose each cell's endings and arrangement. Our DFT code then relaxed all but the semiconductor's middle in r²SCAN (PAW, 480 eV). A barrier joins r²SCAN's Fermi level to the bulk's HSE06 band edges through the electrostatic potential in that middle, with spin–orbit coupling in the valence edge. It and the interface energy are means of the cell's two interfaces. The interface energy is against the bulk semiconductor and the strained contact, whose strain energy is the learned potential's, at the chemical potentials given, which are in the middle of any range that is left free, and against the pure element for any added atoms. That with no reservoir has each cell at the potentials that favour it least, of those that the two crystals allow. A relaxation has settled once its forces are under 0.12 eV/Å and the next step promises under 0.03 eV, or once they are under 0.35 eV/Å and two steps have gained under 0.03 eV.", "check_against_measurements": {"summary": "This method failed its comparison with measurements on such contacts. Against published electron barriers of 28 contacts on ZnO and β-Ga₂O₃, it was 0.57 eV off (root mean square), and 0.28 eV too low on average. The difference between two contacts was 0.75 eV off, which is worse than the 0.25 eV of predicting none, as it makes barriers vary with the metal far more than measured ones do. Compounds and interface energies are unchecked. That comparison came before the search was made to favour stoichiometric faces, and a rerun of most of its cases was still worse than predicting none. The calculated gaps of ZnO and β-Ga₂O₃ are only 2.50 and 4.19 eV, against a measured 3.35 (as quoted in Allen's thesis, University of Canterbury, 2008) and 4.88 (as quoted by Mock et al., Physical Review B 96, 245205, 2017), so hole barriers are probably too low. So these values are this method's, and aren't known to be a real contact's.", "properties": {}}, "notes": ["every interface is clean and at 0 K; the search lets the outer 3 to 4 Å of each crystal mix, which for a reactive metal can take up most or all of the contact, as that may be only 11 Å thick", "the search is short and can miss the lowest arrangement, and the barriers have no image lowering or band bending", "the k-mesh is shifted to leave out the zone's centre, so states at a band's very edge aren't sampled; a negative barrier means that the Fermi level lies in the band, and its size is rough", "VASP supplied the band edges' small steps from the k-mesh to the true extrema, and the spin–orbit shift", "in choosing the cells, any more or less O than a stoichiometric face has was priced at whichever end of the semiconductor's range of chemical potentials favours it least"], "electron_barrier_eV": 1.43, "hole_barrier_eV": 3.19, "hse06_band_gap_eV": 4.62, "interface_energy_J_per_m2": 2.8, "interface_energy_with_no_reservoir_J_per_m2": 2.8, "values_are": "means over the cells", "cells_without_a_result": 0, "barrier_standard_error_eV": 0.39, "barrier_standard_error_is": "from these cells' scatter", "chemical_potentials_against_the_elements_eV": {"Ga": -2.59, "O": -1.72, "Ru": 0.0}, "cells": [{"contact_face": "(10-11)", "contact_strains_percent": [3.3, -5.0], "area_angstrom2": 64.5, "formula": "Ga54O81Ru73", "electron_barrier_eV": 1.8, "hole_barrier_eV": 2.83, "interface_energy_J_per_m2": 3.12, "rough_electron_barriers_at_the_semiconductors_upper_and_lower_faces_from_the_field_in_its_middle_eV": [1.65, 1.95], "k_mesh": [6, 2, 1], "largest_force_eV_per_angstrom": 0.036, "relaxation_settled": true, "thickest_mixed_layer_angstrom": 0.0, "contact_atoms": 73, "contact_atoms_over_3.6_angstrom_from_the_semiconductors": 50, "structure_from_the_learned_potential": {"lattice_angstrom": [[4.984, 0.0, 0.0], [-2.492, 12.95, 0.0], [-0.256, -3.881, 36.373]], "species": ["Ru", "Ru", "Ru", "Ru", "Ru", "Ru", "Ru", "Ru", "Ru", "Ru", "Ru", "Ru", "Ru", "Ru", "Ru", "Ru", "Ru", "Ru", "Ru", "Ru", "Ru", "Ga", "Ga", "Ga", "O", "O", "O", "O", "O", "O", "O", "O", "O", "Ga", "Ga", "Ga", "Ga", "Ga", "Ga", "O", "O", "O", "O", "O", "O", "O", "O", "O", "Ga", "Ga", "Ga", "Ga", "Ga", "Ga", "O", "O", "O", "O", "O", "O", "O", "O", "O", "Ga", "Ga", "Ga", "Ga", "Ga", "Ga", "O", "O", "O", "O", "O", "O", "O", "O", "O", "Ga", "Ga", "Ga", "Ga", "Ga", "Ga", "O", "O", "O", "O", "O", "O", "O", "O", "O", "Ga", "Ga", "Ga", "Ga", "Ga", "Ga", "O", "O", "O", "O", "O", "O", "O", "O", "O", "Ga", "Ga", "Ga", "Ga", "Ga", "Ga", "O", "O", "O", "O", "O", "O", "O", "O", "O", "Ga", "Ga", "Ga", "Ga", "Ga", "Ga", "O", "O", "O", "O", "O", "O", "O", "O", "O", "Ga", "Ga", "Ga", "Ga", "Ga", "Ga", "O", "O", "O", "O", "O", "O", "O", "O", "O", "Ga", "Ga", "Ga", "Ru", "Ru", "Ru", "Ru", "Ru", "Ru", "Ru", "Ru", "Ru", "Ru", "Ru", "Ru", "Ru", "Ru", "Ru", "Ru", "Ru", "Ru", "Ru", "Ru", "Ru", "Ru", "Ru", "Ru", "Ru", "Ru", "Ru", "Ru", "Ru", "Ru", "Ru", "Ru", "Ru", "Ru", "Ru", "Ru", "Ru", "Ru", "Ru", "Ru", "Ru", "Ru", "Ru", "Ru", "Ru", "Ru", "Ru", "Ru", "Ru", "Ru", "Ru", "Ru"], "cartesian_positions_angstrom": [[2.525, 12.321, -14.132], [4.032, 4.599, -14.092], [4.499, 1.978, -14.103], [2.999, 9.756, -14.006], [3.498, 7.17, -13.958], [1.993, 1.249, -13.802], [1.483, 3.866, -13.772], [-0.015, 11.586, -13.716], [0.955, 6.456, -13.698], [0.44, 9.018, -13.641], [2.704, 5.594, -12.026], [3.723, 0.405, -12.041], [2.214, 8.193, -11.98], [1.76, 10.815, -11.98], [3.21, 3.047, -12.026], [0.684, 2.31, -11.849], [-1.333, 12.639, -11.786], [0.149, 4.836, -11.77], [-0.83, 10.031, -11.605], [-0.301, 7.4, -11.57], [2.349, 1.332, -10.315], [0.083, 11.571, -9.69], [2.46, 7.142, -9.657], [-0.037, 2.901, -9.545], [-0.666, 7.185, -9.298], [-0.873, 10.02, -9.269], [1.584, 5.662, -8.998], [1.776, 11.48, -9.003], [1.714, 8.712, -9.02], [-0.807, 4.429, -8.927], [3.983, 1.43, -8.854], [1.716, 2.729, -8.812], [1.736, 0.088, -8.766], [0.004, 8.641, -8.218], [2.517, 4.328, -8.049], [2.46, 12.927, -8.013], [2.481, 10.052, -7.814], [0.043, 5.752, -7.75], [2.485, 1.444, -7.381], [-1.506, 8.638, -6.872], [-1.744, 11.566, -6.773], [0.759, 9.947, -6.824], [3.305, 5.678, -6.776], [0.754, 7.298, -6.811], [0.991, 4.335, -6.717], [0.734, 1.306, -6.647], [3.466, -0.011, -6.642], [3.262, 3.014, -6.651], [2.504, 7.218, -5.951], [-0.026, 11.447, -5.916], [0.017, 2.918, -5.853], [2.494, 4.349, -5.274], [0.011, 8.615, -5.376], [4.967, -0.011, -5.231], [-0.757, 4.199, -4.473], [1.738, 5.903, -4.49], [-0.973, 7.203, -4.515], [1.745, 8.509, -4.537], [-0.754, 10.177, -4.515], [1.504, 11.491, -4.476], [-0.764, 12.807, -4.478], [4.224, 1.574, -4.455], [1.516, 2.89, -4.473], [0.0, 5.755, -3.657], [2.492, 10.072, -3.657], [2.492, 1.439, -3.657], [2.492, 7.194, -3.064], [0.0, 11.511, -3.064], [0.0, 2.878, -3.064], [3.249, 8.761, -2.24], [0.757, 7.066, -2.24], [3.471, 5.755, -2.24], [3.249, 0.128, -2.24], [-1.736, 11.382, -2.24], [0.979, 10.072, -2.24], [0.757, 4.445, -2.24], [3.249, 2.75, -2.24], [0.979, 1.439, -2.24], [0.0, 8.633, -1.417], [0.0, 0.0, -1.417], [2.492, 4.316, -1.417], [0.0, 5.755, -0.823], [2.492, 10.072, -0.823], [2.492, 1.439, -0.823], [1.736, 5.627, 0.0], [-0.757, 7.322, 0.0], [1.513, 8.633, 0.0], [-0.757, 9.944, 0.0], [1.736, 11.639, 0.0], [-0.979, 12.95, 0.0], [4.228, 1.311, 0.0], [1.736, 3.006, 0.0], [4.005, 4.316, 0.0], [2.492, 7.194, 0.823], [0.0, 11.511, 0.823], [0.0, 2.878, 0.823], [0.0, 8.633, 1.417], [2.492, 12.95, 1.417], [2.492, 4.316, 1.417], [0.757, 10.2, 2.24], [3.249, 8.505, 2.24], [0.979, 7.194, 2.24], [0.757, 1.567, 2.24], [0.757, 12.821, 2.24], [-1.513, 11.511, 2.24], [3.249, 5.884, 2.24], [0.757, 4.188, 2.24], [3.471, 2.878, 2.24], [2.492, 10.072, 3.064], [2.492, 1.439, 3.064], [0.0, 5.755, 3.064], [2.492, 7.194, 3.657], [0.0, 11.511, 3.657], [0.0, 2.878, 3.657], [-0.763, 7.063, 4.491], [1.741, 8.759, 4.492], [-0.979, 10.067, 4.491], [1.738, 11.383, 4.488], [1.736, 0.132, 4.497], [4.003, 1.45, 4.483], [1.737, 2.747, 4.502], [-0.757, 4.445, 4.491], [1.512, 5.754, 4.501], [0.0, 8.619, 5.281], [2.489, 12.975, 5.285], [2.495, 4.308, 5.314], [2.487, 10.08, 5.877], [2.488, 1.475, 5.93], [0.008, 5.711, 5.907], [0.99, 12.956, 6.7], [3.248, 5.635, 6.722], [0.748, 9.937, 6.712], [3.297, 2.992, 6.776], [-1.726, 11.635, 6.72], [0.73, 7.324, 6.731], [0.967, 4.284, 6.769], [0.757, 1.334, 6.786], [-1.538, 8.649, 6.762], [0.013, 11.524, 7.48], [2.474, 7.181, 7.526], [0.004, 2.873, 7.833], [2.488, 4.284, 8.103], [0.033, 0.032, 8.097], [-0.033, 8.629, 8.109], [1.64, 5.867, 8.874], [1.59, 11.486, 8.857], [-0.71, 12.852, 8.943], [1.676, 8.525, 8.968], [4.125, 4.198, 9.043], [4.26, 1.444, 9.102], [1.577, 2.919, 9.042], [-1.037, 7.211, 9.011], [-0.694, 10.217, 9.011], [2.536, 10.033, 9.706], [-0.074, 5.712, 9.73], [2.506, 1.506, 9.776], [0.252, 11.675, 10.434], [2.21, 7.053, 10.51], [4.304, 0.797, 11.81], [2.494, 11.185, 11.97], [3.966, 3.477, 11.999], [3.538, 5.954, 12.065], [3.056, 8.701, 12.106], [1.0, 5.321, 12.195], [1.372, 2.651, 12.22], [0.521, 7.903, 12.294], [1.837, 0.164, 12.258], [-0.021, 10.408, 12.35], [3.136, 1.864, 13.934], [1.167, 12.251, 13.967], [2.653, 4.437, 14.011], [2.212, 7.042, 14.046], [1.671, 9.625, 14.062], [0.117, 3.723, 14.306], [-0.308, 6.335, 14.345], [-1.358, 11.505, 14.343], [0.594, 1.153, 14.296], [-0.86, 8.898, 14.468], [2.289, 0.27, 16.068], [1.796, 2.847, 16.077], [1.322, 5.433, 16.106], [0.852, 8.028, 16.132], [0.312, 10.633, 16.116], [2.25, 12.513, 16.394], [4.251, 2.149, 16.395], [3.773, 4.73, 16.411], [3.294, 7.31, 16.435], [2.77, 9.926, 16.446], [0.952, 1.273, 18.152], [0.465, 3.854, 18.166], [-0.026, 6.431, 18.179], [-0.52, 9.033, 18.162], [-1.033, 11.641, 18.145], [3.409, 0.574, 18.472], [2.922, 3.157, 18.491], [2.431, 5.731, 18.508], [1.934, 8.322, 18.507], [1.423, 10.928, 18.494], [4.602, 2.285, 20.246], [4.111, 4.861, 20.271], [3.62, 7.441, 20.244], [3.114, 10.048, 20.218], [2.609, 12.647, 20.212], [2.07, 1.585, 20.543], [1.578, 4.156, 20.588], [1.085, 6.732, 20.561], [0.579, 9.333, 20.53], [0.079, 11.936, 20.533]]}, "structure_relaxed_in_r2scan": {"lattice_angstrom": [[4.984, 0.0, 0.0], [-2.492, 12.95, 0.0], [-0.258, -3.939, 36.371]], "species": ["Ru", "Ru", "Ru", "Ru", "Ru", "Ru", "Ru", "Ru", "Ru", "Ru", "Ru", "Ru", "Ru", "Ru", "Ru", "Ru", "Ru", "Ru", "Ru", "Ru", "Ru", "Ga", "Ga", "Ga", "O", "O", "O", "O", "O", "O", "O", "O", "O", "Ga", "Ga", "Ga", "Ga", "Ga", "Ga", "O", "O", "O", "O", "O", "O", "O", "O", "O", "Ga", "Ga", "Ga", "Ga", "Ga", "Ga", "O", "O", "O", "O", "O", "O", "O", "O", "O", "Ga", "Ga", "Ga", "Ga", "Ga", "Ga", "O", "O", "O", "O", "O", "O", "O", "O", "O", "Ga", "Ga", "Ga", "Ga", "Ga", "Ga", "O", "O", "O", "O", "O", "O", "O", "O", "O", "Ga", "Ga", "Ga", "Ga", "Ga", "Ga", "O", "O", "O", "O", "O", "O", "O", "O", "O", "Ga", "Ga", "Ga", "Ga", "Ga", "Ga", "O", "O", "O", "O", "O", "O", "O", "O", "O", "Ga", "Ga", "Ga", "Ga", "Ga", "Ga", "O", "O", "O", "O", "O", "O", "O", "O", "O", "Ga", "Ga", "Ga", "Ga", "Ga", "Ga", "O", "O", "O", "O", "O", "O", "O", "O", "O", "Ga", "Ga", "Ga", "Ru", "Ru", "Ru", "Ru", "Ru", "Ru", "Ru", "Ru", "Ru", "Ru", "Ru", "Ru", "Ru", "Ru", "Ru", "Ru", "Ru", "Ru", "Ru", "Ru", "Ru", "Ru", "Ru", "Ru", "Ru", "Ru", "Ru", "Ru", "Ru", "Ru", "Ru", "Ru", "Ru", "Ru", "Ru", "Ru", "Ru", "Ru", "Ru", "Ru", "Ru", "Ru", "Ru", "Ru", "Ru", "Ru", "Ru", "Ru", "Ru", "Ru", "Ru", "Ru"], "cartesian_positions_angstrom": [[2.552, 12.354, -14.117], [4.026, 4.631, -14.084], [4.507, 2.026, -14.092], [3.023, 9.795, -14.0], [3.508, 7.209, -13.963], [1.998, 1.281, -13.799], [1.482, 3.899, -13.765], [0.008, 11.638, -13.723], [0.97, 6.48, -13.704], [0.451, 9.05, -13.654], [2.684, 5.65, -12.026], [3.738, 0.48, -12.061], [2.197, 8.246, -11.98], [1.735, 10.86, -11.966], [3.184, 3.071, -12.038], [0.671, 2.342, -11.854], [-1.34, 12.637, -11.789], [0.134, 4.861, -11.771], [-0.842, 10.043, -11.606], [-0.34, 7.425, -11.632], [2.33, 1.324, -10.302], [0.078, 11.547, -9.657], [2.479, 7.14, -9.647], [-0.044, 2.888, -9.534], [-0.679, 7.159, -9.187], [-0.876, 10.015, -9.196], [1.586, 5.663, -8.985], [1.779, 11.473, -8.985], [1.718, 8.698, -8.988], [-0.818, 4.415, -8.92], [3.974, 1.425, -8.83], [1.711, 2.714, -8.793], [1.732, 0.08, -8.763], [0.017, 8.631, -8.177], [2.506, 4.326, -8.042], [2.458, 12.923, -7.999], [2.495, 10.045, -7.806], [0.03, 5.763, -7.768], [2.485, 1.443, -7.382], [-1.507, 8.643, -6.823], [-1.744, 11.57, -6.753], [0.774, 9.945, -6.795], [3.302, 5.664, -6.751], [0.755, 7.292, -6.774], [0.981, 4.338, -6.709], [0.734, 1.3, -6.633], [3.462, -0.011, -6.626], [3.256, 3.01, -6.635], [2.504, 7.213, -5.946], [-0.023, 11.445, -5.91], [0.016, 2.92, -5.856], [2.494, 4.35, -5.278], [0.011, 8.612, -5.36], [4.968, -0.01, -5.228], [-0.758, 4.197, -4.462], [1.739, 5.898, -4.476], [-0.975, 7.204, -4.494], [1.744, 8.507, -4.515], [-0.75, 10.179, -4.499], [1.507, 11.493, -4.463], [-0.766, 12.807, -4.464], [4.226, 1.571, -4.444], [1.514, 2.89, -4.464], [0.0, 5.755, -3.657], [2.492, 10.072, -3.657], [2.492, 1.439, -3.657], [2.492, 7.194, -3.064], [0.0, 11.511, -3.064], [0.0, 2.878, -3.064], [3.249, 8.761, -2.24], [0.757, 7.066, -2.24], [3.471, 5.755, -2.24], [3.249, 0.128, -2.24], [-1.736, 11.382, -2.24], [0.979, 10.072, -2.24], [0.757, 4.445, -2.24], [3.249, 2.75, -2.24], [0.979, 1.439, -2.24], [0.0, 8.633, -1.417], [0.0, 0.0, -1.417], [2.492, 4.316, -1.417], [0.0, 5.755, -0.823], [2.492, 10.072, -0.823], [2.492, 1.439, -0.823], [1.736, 5.627, 0.0], [-0.757, 7.322, 0.0], [1.513, 8.633, 0.0], [-0.757, 9.944, 0.0], [1.736, 11.639, 0.0], [-0.979, 12.95, 0.0], [4.228, 1.311, 0.0], [1.736, 3.006, 0.0], [4.005, 4.316, 0.0], [2.492, 7.194, 0.823], [0.0, 11.511, 0.823], [0.0, 2.878, 0.823], [0.0, 8.633, 1.417], [2.492, 12.95, 1.417], [2.492, 4.316, 1.417], [0.757, 10.2, 2.24], [3.249, 8.505, 2.24], [0.979, 7.194, 2.24], [0.757, 1.567, 2.24], [0.757, 12.821, 2.24], [-1.513, 11.511, 2.24], [3.249, 5.884, 2.24], [0.757, 4.188, 2.24], [3.471, 2.878, 2.24], [2.492, 10.072, 3.064], [2.492, 1.439, 3.064], [0.0, 5.755, 3.064], [2.492, 7.194, 3.657], [0.0, 11.511, 3.657], [0.0, 2.878, 3.657], [-0.762, 7.064, 4.477], [1.739, 8.76, 4.475], [-0.979, 10.066, 4.474], [1.737, 11.386, 4.474], [1.733, 0.135, 4.484], [4.002, 1.449, 4.473], [1.736, 2.747, 4.497], [-0.758, 4.443, 4.483], [1.511, 5.75, 4.489], [0.001, 8.619, 5.275], [2.487, 12.975, 5.283], [2.495, 4.308, 5.315], [2.489, 10.079, 5.87], [2.484, 1.474, 5.931], [0.007, 5.712, 5.906], [0.983, 12.951, 6.683], [3.242, 5.632, 6.704], [0.751, 9.94, 6.688], [3.29, 2.994, 6.765], [-1.73, 11.638, 6.7], [0.74, 7.323, 6.703], [0.963, 4.286, 6.762], [0.748, 1.336, 6.768], [-1.529, 8.643, 6.725], [0.006, 11.517, 7.478], [2.484, 7.187, 7.524], [-0.005, 2.874, 7.832], [2.479, 4.289, 8.101], [0.021, 0.032, 8.083], [-0.026, 8.62, 8.089], [1.635, 5.88, 8.865], [1.58, 11.487, 8.844], [-0.717, 12.853, 8.909], [1.694, 8.53, 8.923], [4.121, 4.204, 9.026], [4.242, 1.445, 9.082], [1.57, 2.914, 9.018], [-1.026, 7.205, 8.96], [-0.696, 10.212, 8.962], [2.543, 10.038, 9.681], [-0.088, 5.718, 9.733], [2.488, 1.501, 9.772], [0.231, 11.676, 10.418], [2.162, 7.06, 10.504], [4.395, 0.827, 11.834], [2.564, 11.225, 11.931], [3.99, 3.496, 11.994], [3.544, 5.995, 12.064], [3.048, 8.726, 12.098], [1.022, 5.308, 12.223], [1.403, 2.654, 12.221], [0.518, 7.895, 12.308], [1.904, 0.173, 12.252], [0.027, 10.408, 12.346], [3.143, 1.873, 13.937], [1.186, 12.236, 13.957], [2.672, 4.439, 14.006], [2.204, 7.04, 14.048], [1.683, 9.621, 14.065], [0.136, 3.726, 14.301], [-0.295, 6.33, 14.326], [-1.352, 11.5, 14.337], [0.596, 1.137, 14.29], [-0.858, 8.89, 14.458], [2.293, 0.261, 16.079], [1.804, 2.841, 16.067], [1.333, 5.421, 16.11], [0.865, 8.022, 16.135], [0.306, 10.62, 16.103], [2.259, 12.504, 16.386], [4.272, 2.144, 16.393], [3.794, 4.724, 16.411], [3.312, 7.308, 16.429], [2.785, 9.92, 16.442], [0.961, 1.261, 18.148], [0.473, 3.842, 18.168], [-0.013, 6.419, 18.183], [-0.503, 9.026, 18.166], [-1.03, 11.631, 18.141], [3.422, 0.565, 18.466], [2.937, 3.148, 18.483], [2.448, 5.722, 18.502], [1.947, 8.315, 18.502], [1.433, 10.924, 18.483], [4.598, 2.27, 20.243], [4.119, 4.846, 20.264], [3.638, 7.428, 20.233], [3.119, 10.031, 20.212], [2.61, 12.63, 20.206], [2.075, 1.568, 20.536], [1.589, 4.148, 20.57], [1.116, 6.729, 20.562], [0.592, 9.321, 20.524], [0.095, 11.923, 20.524]]}}, {"contact_face": "(10-11)", "contact_strains_percent": [3.3, -5.0], "area_angstrom2": 64.5, "formula": "Ga66O99Ru72", "electron_barrier_eV": 1.86, "hole_barrier_eV": 2.77, "interface_energy_J_per_m2": 3.17, "rough_electron_barriers_at_the_semiconductors_upper_and_lower_faces_from_the_field_in_its_middle_eV": [2.0, 1.71], "k_mesh": [6, 2, 1], "largest_force_eV_per_angstrom": 0.089, "relaxation_settled": true, "thickest_mixed_layer_angstrom": 0.0, "contact_atoms": 72, "contact_atoms_over_3.6_angstrom_from_the_semiconductors": 50, "structure_from_the_learned_potential": {"lattice_angstrom": [[4.984, 0.0, 0.0], [-2.492, 12.95, 0.0], [2.819, -3.438, 40.529]], "species": ["Ru", "Ru", "Ru", "Ru", "Ru", "Ru", "Ru", "Ru", "Ru", "Ru", "Ru", "Ru", "Ru", "Ru", "Ru", "Ru", "Ru", "Ru", "Ru", "Ru", "Ru", "Ga", "Ga", "Ga", "O", "O", "O", "O", "O", "O", "O", "O", "O", "Ga", "Ga", "Ga", "Ga", "Ga", "Ga", "O", "O", "O", "O", "O", "O", "O", "O", "O", "Ga", "Ga", "Ga", "Ga", "Ga", "Ga", "O", "O", "O", "O", "O", "O", "O", "O", "O", "Ga", "Ga", "Ga", "Ga", "Ga", "Ga", "O", "O", "O", "O", "O", "O", "O", "O", "O", "Ga", "Ga", "Ga", "Ga", "Ga", "Ga", "O", "O", "O", "O", "O", "O", "O", "O", "O", "Ga", "Ga", "Ga", "Ga", "Ga", "Ga", "O", "O", "O", "O", "O", "O", "O", "O", "O", "Ga", "Ga", "Ga", "Ga", "Ga", "Ga", "O", "O", "O", "O", "O", "O", "O", "O", "O", "Ga", "Ga", "Ga", "Ga", "Ga", "Ga", "O", "O", "O", "O", "O", "O", "O", "O", "O", "Ga", "Ga", "Ga", "Ga", "Ga", "Ga", "O", "O", "O", "O", "O", "O", "O", "O", "O", "Ga", "Ga", "Ga", "Ga", "Ga", "Ga", "O", "O", "O", "O", "O", "O", "O", "O", "O", "Ga", "Ga", "Ga", "Ga", "Ga", "Ga", "O", "O", "O", "O", "O", "O", "O", "O", "O", "Ga", "Ga", "Ga", "Ru", "Ru", "Ru", "Ru", "Ru", "Ru", "Ru", "Ru", "Ru", "Ru", "Ru", "Ru", "Ru", "Ru", "Ru", "Ru", "Ru", "Ru", "Ru", "Ru", "Ru", "Ru", "Ru", "Ru", "Ru", "Ru", "Ru", "Ru", "Ru", "Ru", "Ru", "Ru", "Ru", "Ru", "Ru", "Ru", "Ru", "Ru", "Ru", "Ru", "Ru", "Ru", "Ru", "Ru", "Ru", "Ru", "Ru", "Ru", "Ru", "Ru", "Ru"], "cartesian_positions_angstrom": [[2.626, 4.925, -16.34], [3.154, 2.322, -16.304], [1.167, 12.647, -16.252], [1.709, 10.07, -16.169], [2.184, 7.508, -16.128], [0.691, 3.024, -15.988], [0.168, 5.666, -15.957], [1.227, 0.44, -15.955], [-0.734, 10.801, -15.871], [-0.263, 8.252, -15.786], [2.504, 11.678, -14.227], [3.944, 3.887, -14.284], [4.47, 1.263, -14.246], [3.447, 6.421, -14.153], [2.938, 9.008, -14.047], [1.483, 4.627, -14.03], [2.008, 1.993, -13.987], [0.057, 12.446, -13.905], [0.567, 9.909, -13.817], [1.011, 7.137, -13.813], [0.305, 2.978, -12.53], [4.955, 0.036, -11.922], [-0.092, 8.514, -11.831], [2.626, 4.335, -11.813], [0.938, 7.038, -11.4], [0.764, 10.14, -11.457], [0.688, 12.909, -11.312], [3.148, 8.583, -11.347], [-1.628, 11.513, -11.261], [3.39, 5.87, -11.203], [3.563, 2.869, -11.115], [0.798, 1.542, -11.07], [0.9, 4.171, -10.954], [2.422, 10.094, -10.437], [2.545, 1.421, -10.276], [0.037, 5.754, -10.277], [-0.066, 11.518, -10.057], [2.509, 7.199, -10.022], [0.035, 2.865, -9.612], [1.699, 8.734, -9.099], [1.658, 11.369, -9.066], [-0.986, 10.074, -9.08], [-0.763, 7.107, -9.037], [1.742, 0.095, -8.988], [1.552, 5.807, -8.978], [4.025, 1.412, -8.914], [1.786, 2.74, -8.882], [-0.739, 4.448, -8.886], [-0.013, 8.66, -8.194], [2.5, 12.876, -8.16], [2.495, 4.359, -8.086], [2.48, 10.05, -7.626], [0.005, 5.784, -7.505], [2.496, 1.424, -7.474], [-1.75, 11.611, -6.776], [-1.523, 8.636, -6.782], [0.752, 9.935, -6.782], [0.99, 4.332, -6.713], [0.984, 12.922, -6.725], [0.758, 7.345, -6.743], [3.254, 5.648, -6.713], [0.752, 1.296, -6.711], [3.261, 3.009, -6.691], [2.493, 7.218, -5.902], [-0.012, 11.489, -5.92], [0.01, 2.874, -5.882], [2.5, 4.322, -5.274], [0.001, 8.634, -5.327], [4.975, -0.008, -5.303], [-0.749, 4.192, -4.479], [1.734, 5.892, -4.486], [-0.976, 7.2, -4.499], [1.737, 8.51, -4.501], [-0.759, 10.197, -4.511], [1.511, 11.498, -4.497], [-0.758, 12.814, -4.498], [4.226, 1.564, -4.48], [1.513, 2.878, -4.483], [0.0, 5.755, -3.657], [2.492, 10.072, -3.657], [2.492, 1.439, -3.657], [2.492, 7.194, -3.064], [0.0, 11.511, -3.064], [0.0, 2.878, -3.064], [3.249, 8.761, -2.24], [0.757, 7.066, -2.24], [3.471, 5.755, -2.24], [3.249, 0.128, -2.24], [-1.736, 11.382, -2.24], [0.979, 10.072, -2.24], [0.757, 4.445, -2.24], [3.249, 2.75, -2.24], [0.979, 1.439, -2.24], [0.0, 8.633, -1.417], [0.0, 0.0, -1.417], [2.492, 4.316, -1.417], [0.0, 5.755, -0.823], [2.492, 10.072, -0.823], [2.492, 1.439, -0.823], [1.736, 5.627, 0.0], [-0.757, 7.322, 0.0], [1.513, 8.633, 0.0], [-0.757, 9.944, 0.0], [1.736, 11.639, 0.0], [-0.979, 12.95, 0.0], [4.228, 1.311, 0.0], [1.736, 3.006, 0.0], [4.005, 4.316, 0.0], [2.492, 7.194, 0.823], [0.0, 11.511, 0.823], [0.0, 2.878, 0.823], [0.0, 8.633, 1.417], [2.492, 12.95, 1.417], [2.492, 4.316, 1.417], [0.757, 10.2, 2.24], [3.249, 8.505, 2.24], [0.979, 7.194, 2.24], [0.757, 1.567, 2.24], [0.757, 12.821, 2.24], [-1.513, 11.511, 2.24], [3.249, 5.884, 2.24], [0.757, 4.188, 2.24], [3.471, 2.878, 2.24], [2.492, 10.072, 3.064], [2.492, 1.439, 3.064], [0.0, 5.755, 3.064], [2.492, 7.194, 3.657], [0.0, 11.511, 3.657], [0.0, 2.878, 3.657], [-0.756, 7.076, 4.49], [1.733, 8.766, 4.51], [-0.979, 10.079, 4.5], [1.733, 11.376, 4.506], [1.737, 0.119, 4.49], [4.007, 1.429, 4.486], [1.734, 2.742, 4.474], [-0.751, 4.45, 4.47], [1.512, 5.762, 4.48], [-0.01, 8.643, 5.323], [2.496, 12.943, 5.316], [2.498, 4.312, 5.267], [2.477, 10.083, 5.927], [2.497, 1.416, 5.895], [0.009, 5.769, 5.885], [3.258, 2.999, 6.678], [0.759, 1.281, 6.708], [0.991, 4.312, 6.687], [3.261, 5.637, 6.695], [0.972, 12.931, 6.754], [-1.514, 8.658, 6.756], [-1.745, 11.63, 6.774], [0.754, 7.345, 6.744], [0.738, 9.964, 6.8], [0.01, 2.848, 7.476], [2.503, 7.202, 7.506], [-0.022, 11.539, 7.624], [2.492, 4.282, 8.074], [2.462, 12.919, 8.175], [0.021, 8.702, 8.192], [-0.743, 4.201, 8.858], [1.784, 5.896, 8.9], [1.525, 2.849, 8.91], [4.179, 1.544, 8.947], [-0.953, 7.224, 8.962], [-0.799, 12.816, 9.035], [1.515, 11.488, 9.078], [1.749, 8.543, 9.076], [-0.816, 10.187, 9.129], [0.037, 5.751, 9.628], [2.471, 1.437, 9.962], [2.455, 10.08, 10.098], [-0.02, 2.878, 10.227], [2.555, 7.207, 10.334], [-0.044, 11.491, 10.442], [0.83, 4.434, 10.996], [3.51, 5.717, 11.108], [3.324, 2.789, 11.138], [0.811, 7.045, 11.13], [3.168, 0.076, 11.247], [0.91, 1.563, 11.195], [0.91, 10.101, 11.348], [-1.71, 11.437, 11.465], [3.243, 8.648, 11.429], [4.921, 0.127, 11.748], [2.527, 4.256, 11.861], [0.065, 8.576, 11.945], [0.129, 5.626, 12.563], [3.228, 9.013, 13.927], [2.896, 11.65, 13.855], [4.264, 3.821, 14.045], [4.754, 1.367, 14.033], [3.656, 6.564, 14.082], [1.218, 7.226, 14.243], [0.86, 9.881, 14.139], [0.431, 12.466, 14.199], [1.804, 4.647, 14.294], [2.306, 2.066, 14.288], [1.098, 0.277, 15.925], [-0.88, 10.646, 15.923], [-0.46, 8.084, 16.008], [0.04, 5.483, 16.023], [0.618, 2.909, 16.043], [1.664, 11.395, 16.206], [3.616, 1.019, 16.277], [2.092, 8.821, 16.265], [2.556, 6.19, 16.364], [3.129, 3.604, 16.379], [0.442, 9.68, 18.052], [0.919, 7.088, 18.089], [1.412, 4.485, 18.098], [1.95, 1.89, 18.083], [-0.053, 12.247, 18.029], [2.98, 10.381, 18.352], [3.456, 7.79, 18.392], [3.946, 5.197, 18.411], [4.475, 2.604, 18.416], [2.481, 12.965, 18.355], [1.788, 8.665, 20.132], [2.285, 6.076, 20.169], [2.77, 3.486, 20.141], [3.29, 0.89, 20.12], [1.288, 11.25, 20.095], [-0.664, 9.359, 20.446], [-0.169, 6.774, 20.492], [0.312, 4.194, 20.483], [0.832, 1.603, 20.458], [-1.167, 11.953, 20.423], [3.136, 7.648, 22.231], [3.632, 5.059, 22.263], [4.104, 2.479, 22.187], [2.136, 12.831, 22.174], [2.63, 10.238, 22.173], [0.686, 8.35, 22.523], [1.191, 5.772, 22.567], [1.649, 3.197, 22.522], [2.175, 0.595, 22.495], [0.176, 10.944, 22.491]]}, "structure_relaxed_in_r2scan": {"lattice_angstrom": [[4.984, 0.0, 0.0], [-2.492, 12.95, 0.0], [2.812, -3.375, 40.559]], "species": ["Ru", "Ru", "Ru", "Ru", "Ru", "Ru", "Ru", "Ru", "Ru", "Ru", "Ru", "Ru", "Ru", "Ru", "Ru", "Ru", "Ru", "Ru", "Ru", "Ru", "Ru", "Ga", "Ga", "Ga", "O", "O", "O", "O", "O", "O", "O", "O", "O", "Ga", "Ga", "Ga", "Ga", "Ga", "Ga", "O", "O", "O", "O", "O", "O", "O", "O", "O", "Ga", "Ga", "Ga", "Ga", "Ga", "Ga", "O", "O", "O", "O", "O", "O", "O", "O", "O", "Ga", "Ga", "Ga", "Ga", "Ga", "Ga", "O", "O", "O", "O", "O", "O", "O", "O", "O", "Ga", "Ga", "Ga", "Ga", "Ga", "Ga", "O", "O", "O", "O", "O", "O", "O", "O", "O", "Ga", "Ga", "Ga", "Ga", "Ga", "Ga", "O", "O", "O", "O", "O", "O", "O", "O", "O", "Ga", "Ga", "Ga", "Ga", "Ga", "Ga", "O", "O", "O", "O", "O", "O", "O", "O", "O", "Ga", "Ga", "Ga", "Ga", "Ga", "Ga", "O", "O", "O", "O", "O", "O", "O", "O", "O", "Ga", "Ga", "Ga", "Ga", "Ga", "Ga", "O", "O", "O", "O", "O", "O", "O", "O", "O", "Ga", "Ga", "Ga", "Ga", "Ga", "Ga", "O", "O", "O", "O", "O", "O", "O", "O", "O", "Ga", "Ga", "Ga", "Ga", "Ga", "Ga", "O", "O", "O", "O", "O", "O", "O", "O", "O", "Ga", "Ga", "Ga", "Ru", "Ru", "Ru", "Ru", "Ru", "Ru", "Ru", "Ru", "Ru", "Ru", "Ru", "Ru", "Ru", "Ru", "Ru", "Ru", "Ru", "Ru", "Ru", "Ru", "Ru", "Ru", "Ru", "Ru", "Ru", "Ru", "Ru", "Ru", "Ru", "Ru", "Ru", "Ru", "Ru", "Ru", "Ru", "Ru", "Ru", "Ru", "Ru", "Ru", "Ru", "Ru", "Ru", "Ru", "Ru", "Ru", "Ru", "Ru", "Ru", "Ru", "Ru"], "cartesian_positions_angstrom": [[2.632, 4.903, -16.337], [3.161, 2.296, -16.31], [1.185, 12.633, -16.266], [1.716, 10.056, -16.195], [2.187, 7.501, -16.161], [0.709, 3.018, -15.998], [0.182, 5.626, -15.977], [1.242, 0.434, -15.971], [-0.719, 10.797, -15.896], [-0.255, 8.226, -15.834], [2.541, 11.644, -14.247], [3.954, 3.847, -14.286], [4.505, 1.218, -14.26], [3.488, 6.401, -14.195], [2.993, 8.993, -14.093], [1.52, 4.65, -14.043], [2.032, 1.982, -14.001], [0.104, 12.433, -13.938], [0.598, 9.891, -13.852], [1.049, 7.154, -13.858], [0.296, 2.995, -12.536], [4.951, 0.028, -11.919], [-0.083, 8.536, -11.815], [2.619, 4.34, -11.805], [0.934, 7.059, -11.358], [0.766, 10.145, -11.398], [0.695, 12.912, -11.283], [3.158, 8.584, -11.313], [-1.633, 11.519, -11.231], [3.382, 5.87, -11.184], [3.55, 2.875, -11.092], [0.791, 1.548, -11.073], [0.883, 4.17, -10.956], [2.43, 10.096, -10.414], [2.536, 1.424, -10.272], [0.032, 5.762, -10.27], [-0.059, 11.52, -10.055], [2.505, 7.204, -10.019], [0.027, 2.864, -9.627], [1.703, 8.734, -9.066], [1.66, 11.371, -9.037], [-0.985, 10.087, -9.046], [-0.77, 7.102, -9.01], [1.742, 0.098, -8.972], [1.546, 5.808, -8.963], [4.02, 1.418, -8.897], [1.776, 2.743, -8.875], [-0.74, 4.449, -8.875], [-0.016, 8.661, -8.19], [2.499, 12.879, -8.161], [2.492, 4.36, -8.09], [2.477, 10.052, -7.617], [0.001, 5.785, -7.507], [2.494, 1.425, -7.479], [-1.752, 11.613, -6.759], [-1.523, 8.645, -6.758], [0.751, 9.934, -6.763], [0.988, 4.337, -6.702], [0.98, 12.93, -6.71], [0.755, 7.34, -6.727], [3.253, 5.645, -6.701], [0.754, 1.299, -6.699], [3.255, 3.008, -6.68], [2.492, 7.218, -5.903], [-0.011, 11.492, -5.919], [0.009, 2.876, -5.883], [2.498, 4.322, -5.278], [0.001, 8.634, -5.326], [4.976, -0.008, -5.306], [-0.753, 4.191, -4.47], [1.736, 5.891, -4.476], [-0.978, 7.202, -4.487], [1.735, 8.508, -4.489], [-0.758, 10.198, -4.499], [1.511, 11.502, -4.483], [-0.76, 12.813, -4.486], [4.228, 1.563, -4.473], [1.512, 2.882, -4.473], [0.0, 5.755, -3.657], [2.492, 10.072, -3.657], [2.492, 1.439, -3.657], [2.492, 7.194, -3.064], [0.0, 11.511, -3.064], [0.0, 2.878, -3.064], [3.249, 8.761, -2.24], [0.757, 7.066, -2.24], [3.471, 5.755, -2.24], [3.249, 0.128, -2.24], [-1.736, 11.382, -2.24], [0.979, 10.072, -2.24], [0.757, 4.445, -2.24], [3.249, 2.75, -2.24], [0.979, 1.439, -2.24], [0.0, 8.633, -1.417], [0.0, 0.0, -1.417], [2.492, 4.316, -1.417], [0.0, 5.755, -0.823], [2.492, 10.072, -0.823], [2.492, 1.439, -0.823], [1.736, 5.627, 0.0], [-0.757, 7.322, 0.0], [1.513, 8.633, 0.0], [-0.757, 9.944, 0.0], [1.736, 11.639, 0.0], [-0.979, 12.95, 0.0], [4.228, 1.311, 0.0], [1.736, 3.006, 0.0], [4.005, 4.316, 0.0], [2.492, 7.194, 0.823], [0.0, 11.511, 0.823], [0.0, 2.878, 0.823], [0.0, 8.633, 1.417], [2.492, 12.95, 1.417], [2.492, 4.316, 1.417], [0.757, 10.2, 2.24], [3.249, 8.505, 2.24], [0.979, 7.194, 2.24], [0.757, 1.567, 2.24], [0.757, 12.821, 2.24], [-1.513, 11.511, 2.24], [3.249, 5.884, 2.24], [0.757, 4.188, 2.24], [3.471, 2.878, 2.24], [2.492, 10.072, 3.064], [2.492, 1.439, 3.064], [0.0, 5.755, 3.064], [2.492, 7.194, 3.657], [0.0, 11.511, 3.657], [0.0, 2.878, 3.657], [-0.753, 7.075, 4.477], [1.732, 8.765, 4.494], [-0.979, 10.075, 4.484], [1.735, 11.378, 4.491], [1.733, 0.122, 4.48], [4.004, 1.429, 4.478], [1.736, 2.743, 4.466], [-0.755, 4.447, 4.463], [1.511, 5.759, 4.472], [-0.008, 8.642, 5.32], [2.493, 12.944, 5.319], [2.495, 4.312, 5.274], [2.481, 10.082, 5.921], [2.494, 1.416, 5.899], [0.008, 5.764, 5.886], [3.253, 2.998, 6.68], [0.753, 1.289, 6.702], [0.987, 4.307, 6.685], [3.254, 5.632, 6.682], [0.97, 12.93, 6.74], [-1.513, 8.65, 6.729], [-1.742, 11.635, 6.75], [0.764, 7.335, 6.725], [0.74, 9.96, 6.768], [0.004, 2.848, 7.487], [2.507, 7.2, 7.503], [-0.022, 11.532, 7.609], [2.488, 4.276, 8.085], [2.463, 12.92, 8.177], [0.027, 8.693, 8.178], [-0.744, 4.198, 8.858], [1.778, 5.888, 8.894], [1.516, 2.841, 8.915], [4.174, 1.544, 8.943], [-0.95, 7.213, 8.936], [-0.791, 12.83, 9.009], [1.509, 11.484, 9.04], [1.76, 8.533, 9.032], [-0.815, 10.182, 9.068], [0.034, 5.748, 9.646], [2.466, 1.432, 9.98], [2.462, 10.073, 10.075], [-0.024, 2.873, 10.236], [2.564, 7.204, 10.314], [-0.045, 11.485, 10.401], [0.82, 4.439, 11.012], [3.518, 5.731, 11.118], [3.314, 2.796, 11.129], [0.811, 7.059, 11.099], [3.164, 0.061, 11.233], [0.89, 1.545, 11.204], [0.902, 10.088, 11.284], [-1.719, 11.417, 11.368], [3.25, 8.648, 11.368], [4.92, 0.079, 11.742], [2.533, 4.266, 11.862], [0.054, 8.596, 11.942], [0.211, 5.685, 12.564], [3.204, 9.032, 13.956], [2.828, 11.634, 13.922], [4.277, 3.828, 14.048], [4.771, 1.357, 14.034], [3.656, 6.543, 14.073], [1.241, 7.255, 14.279], [0.806, 9.871, 14.199], [0.366, 12.487, 14.222], [1.816, 4.666, 14.311], [2.322, 2.102, 14.298], [1.101, 0.309, 15.947], [-0.884, 10.664, 15.954], [-0.439, 8.1, 16.011], [0.064, 5.514, 16.035], [0.64, 2.937, 16.044], [1.663, 11.414, 16.235], [3.626, 1.032, 16.272], [2.114, 8.842, 16.303], [2.576, 6.222, 16.367], [3.161, 3.631, 16.364], [0.447, 9.705, 18.075], [0.929, 7.112, 18.105], [1.435, 4.516, 18.102], [1.968, 1.928, 18.085], [-0.033, 12.282, 18.055], [2.972, 10.401, 18.372], [3.455, 7.811, 18.403], [3.957, 5.222, 18.432], [4.484, 2.634, 18.418], [2.488, 12.993, 18.368], [1.802, 8.698, 20.154], [2.289, 6.111, 20.182], [2.781, 3.517, 20.156], [3.301, 0.925, 20.126], [1.304, 11.285, 20.118], [-0.657, 9.394, 20.455], [-0.17, 6.804, 20.496], [0.323, 4.226, 20.493], [0.84, 1.633, 20.463], [-1.152, 11.986, 20.435], [3.16, 7.69, 22.239], [3.641, 5.095, 22.267], [4.118, 2.521, 22.194], [2.149, 12.872, 22.183], [2.646, 10.278, 22.189], [0.695, 8.387, 22.533], [1.192, 5.805, 22.559], [1.65, 3.225, 22.538], [2.176, 0.631, 22.502], [0.179, 10.982, 22.512]]}}, {"contact_face": "(0001)", "contact_strains_percent": [6.4, 6.4], "area_angstrom2": 43.0, "formula": "Ga40O60Ru48", "electron_barrier_eV": 0.65, "hole_barrier_eV": 3.98, "interface_energy_J_per_m2": 2.1, "k_mesh": [6, 4, 1], "largest_force_eV_per_angstrom": 0.035, "relaxation_settled": true, "thickest_mixed_layer_angstrom": 0.0, "contact_atoms": 48, "contact_atoms_over_3.6_angstrom_from_the_semiconductors": 36, "structure_from_the_learned_potential": {"lattice_angstrom": [[4.984, 0.0, 0.0], [0.0, 8.633, 0.0], [-0.825, -4.315, 39.125]], "species": ["Ru", "Ru", "Ru", "Ru", "Ru", "Ru", "Ru", "Ru", "Ru", "Ru", "Ru", "Ru", "Ga", "Ga", "O", "O", "O", "O", "O", "O", "Ga", "Ga", "Ga", "Ga", "O", "O", "O", "O", "O", "O", "Ga", "Ga", "Ga", "Ga", "O", "O", "O", "O", "O", "O", "Ga", "Ga", "Ga", "Ga", "O", "O", "O", "O", "O", "O", "Ga", "Ga", "Ga", "Ga", "O", "O", "O", "O", "O", "O", "Ga", "Ga", "Ga", "Ga", "O", "O", "O", "O", "O", "O", "Ga", "Ga", "Ga", "Ga", "O", "O", "O", "O", "O", "O", "Ga", "Ga", "Ga", "Ga", "O", "O", "O", "O", "O", "O", "Ga", "Ga", "Ga", "Ga", "O", "O", "O", "O", "O", "O", "Ga", "Ga", "Ga", "Ga", "O", "O", "O", "O", "O", "O", "Ga", "Ga", "Ru", "Ru", "Ru", "Ru", "Ru", "Ru", "Ru", "Ru", "Ru", "Ru", "Ru", "Ru", "Ru", "Ru", "Ru", "Ru", "Ru", "Ru", "Ru", "Ru", "Ru", "Ru", "Ru", "Ru", "Ru", "Ru", "Ru", "Ru", "Ru", "Ru", "Ru", "Ru", "Ru", "Ru", "Ru", "Ru"], "cartesian_positions_angstrom": [[2.494, 7.192, -15.535], [4.987, 2.876, -15.535], [4.982, 5.754, -15.525], [2.49, 1.437, -15.525], [2.492, 4.316, -15.464], [4.984, -0.0, -15.464], [3.421, 2.727, -13.503], [0.928, 7.043, -13.503], [3.405, 5.909, -13.5], [0.659, 4.306, -13.502], [0.912, 1.593, -13.5], [3.152, 8.623, -13.502], [2.493, 4.314, -11.756], [0.001, 8.63, -11.756], [0.94, 7.107, -11.257], [3.432, 2.791, -11.257], [3.343, 5.89, -11.256], [0.705, 4.263, -11.256], [3.197, 8.579, -11.256], [0.851, 1.572, -11.256], [4.984, 5.754, -10.289], [2.493, 1.437, -10.289], [2.492, 7.192, -9.939], [4.985, 2.876, -9.94], [1.541, 5.759, -9.013], [1.718, 2.768, -9.012], [4.22, 4.416, -9.011], [4.034, 1.443, -9.012], [4.21, 7.086, -9.012], [1.728, 0.101, -9.011], [2.493, 4.316, -8.131], [0.001, -0.001, -8.131], [4.984, 5.755, -7.521], [2.492, 1.438, -7.52], [3.251, 3.007, -6.75], [0.758, 7.323, -6.749], [0.98, 4.314, -6.749], [3.473, -0.003, -6.75], [3.247, 5.627, -6.748], [0.756, 1.311, -6.749], [0.0, 2.877, -5.899], [2.492, 7.194, -5.899], [4.984, -0.0, -5.29], [2.492, 4.316, -5.29], [1.74, 8.506, -4.503], [4.224, 1.57, -4.503], [1.513, 2.872, -4.503], [4.233, 4.19, -4.504], [1.732, 5.886, -4.503], [4.006, 7.189, -4.504], [2.492, 1.439, -3.657], [0.0, 5.755, -3.657], [0.0, 2.878, -3.064], [2.492, 7.194, -3.064], [0.757, 4.445, -2.24], [3.249, 2.75, -2.24], [0.979, 1.439, -2.24], [3.249, 0.128, -2.24], [0.757, 7.066, -2.24], [3.471, 5.755, -2.24], [2.492, 4.316, -1.417], [0.0, 0.0, -1.417], [2.492, 1.439, -0.823], [0.0, 5.755, -0.823], [4.228, 1.311, 0.0], [1.736, 3.006, 0.0], [4.005, 4.316, 0.0], [1.736, 5.627, 0.0], [4.228, 7.322, 0.0], [1.513, 8.633, 0.0], [0.0, 2.878, 0.823], [2.492, 7.194, 0.823], [2.492, 4.316, 1.417], [4.984, 8.633, 1.417], [3.249, 5.884, 2.24], [0.757, 4.188, 2.24], [3.471, 2.878, 2.24], [0.757, 1.567, 2.24], [3.249, 8.505, 2.24], [0.979, 7.194, 2.24], [0.0, 5.755, 3.064], [2.492, 1.439, 3.064], [0.0, 2.878, 3.657], [2.492, 7.194, 3.657], [1.735, 2.748, 4.505], [4.229, 4.445, 4.505], [1.514, 5.757, 4.504], [4.227, 7.065, 4.505], [1.737, 0.129, 4.505], [4.006, 1.44, 4.505], [2.492, 4.317, 5.284], [4.984, 8.633, 5.284], [0.0, 5.756, 5.895], [2.493, 1.44, 5.896], [3.446, 8.626, 6.765], [0.953, 4.309, 6.765], [3.257, 5.655, 6.766], [3.271, 2.987, 6.766], [0.778, 7.303, 6.766], [0.764, 1.338, 6.767], [2.493, 7.195, 7.702], [0.001, 2.878, 7.702], [2.494, 4.317, 8.051], [4.986, 8.633, 8.051], [4.047, 7.277, 9.01], [1.555, 2.961, 9.01], [1.788, 5.808, 9.011], [4.28, 1.491, 9.011], [1.645, 8.499, 9.013], [4.137, 4.182, 9.013], [0.002, 5.756, 9.527], [2.494, 1.44, 9.527], [4.051, 7.353, 11.26], [4.064, 4.157, 11.261], [4.339, 1.448, 11.261], [1.559, 3.036, 11.26], [1.572, 8.473, 11.262], [1.847, 5.765, 11.261], [4.982, 5.755, 13.222], [2.491, 1.439, 13.222], [4.985, 8.633, 13.286], [2.493, 4.316, 13.286], [4.982, 2.88, 13.294], [2.491, 7.197, 13.294], [1.674, 0.027, 15.357], [4.169, 7.17, 15.354], [1.676, 2.854, 15.354], [4.123, 1.437, 15.353], [1.631, 5.754, 15.353], [4.167, 4.343, 15.357], [-0.004, -0.001, 17.403], [2.498, 7.187, 17.402], [0.006, 2.871, 17.402], [2.498, 1.445, 17.423], [0.006, 5.761, 17.423], [2.487, 4.316, 17.403], [1.66, -0.007, 19.463], [4.152, 7.2, 19.482], [1.66, 2.884, 19.482], [4.163, 1.44, 19.482], [1.672, 5.756, 19.482], [4.152, 4.31, 19.463], [0.034, 0.001, 21.531], [2.482, 7.218, 21.532], [-0.011, 2.901, 21.532], [2.485, 1.412, 21.528], [-0.007, 5.729, 21.527], [2.526, 4.318, 21.532]]}, "structure_relaxed_in_r2scan": {"lattice_angstrom": [[4.984, 0.0, 0.0], [0.0, 8.633, 0.0], [-0.819, -4.315, 39.003]], "species": ["Ru", "Ru", "Ru", "Ru", "Ru", "Ru", "Ru", "Ru", "Ru", "Ru", "Ru", "Ru", "Ga", "Ga", "O", "O", "O", "O", "O", "O", "Ga", "Ga", "Ga", "Ga", "O", "O", "O", "O", "O", "O", "Ga", "Ga", "Ga", "Ga", "O", "O", "O", "O", "O", "O", "Ga", "Ga", "Ga", "Ga", "O", "O", "O", "O", "O", "O", "Ga", "Ga", "Ga", "Ga", "O", "O", "O", "O", "O", "O", "Ga", "Ga", "Ga", "Ga", "O", "O", "O", "O", "O", "O", "Ga", "Ga", "Ga", "Ga", "O", "O", "O", "O", "O", "O", "Ga", "Ga", "Ga", "Ga", "O", "O", "O", "O", "O", "O", "Ga", "Ga", "Ga", "Ga", "O", "O", "O", "O", "O", "O", "Ga", "Ga", "Ga", "Ga", "O", "O", "O", "O", "O", "O", "Ga", "Ga", "Ru", "Ru", "Ru", "Ru", "Ru", "Ru", "Ru", "Ru", "Ru", "Ru", "Ru", "Ru", "Ru", "Ru", "Ru", "Ru", "Ru", "Ru", "Ru", "Ru", "Ru", "Ru", "Ru", "Ru", "Ru", "Ru", "Ru", "Ru", "Ru", "Ru", "Ru", "Ru", "Ru", "Ru", "Ru", "Ru"], "cartesian_positions_angstrom": [[2.484, 7.196, -15.505], [4.976, 2.879, -15.505], [4.977, 5.754, -15.497], [2.484, 1.438, -15.497], [2.479, 4.314, -15.458], [4.972, -0.002, -15.457], [3.408, 2.733, -13.506], [0.915, 7.05, -13.506], [3.395, 5.905, -13.506], [0.664, 4.309, -13.504], [0.902, 1.588, -13.506], [3.156, 8.626, -13.504], [2.494, 4.316, -11.761], [0.002, 8.632, -11.761], [0.934, 7.119, -11.206], [3.426, 2.802, -11.207], [3.337, 5.88, -11.206], [0.716, 4.265, -11.209], [3.208, 8.581, -11.208], [0.845, 1.564, -11.206], [4.986, 5.754, -10.272], [2.493, 1.438, -10.272], [2.493, 7.193, -9.948], [4.985, 2.877, -9.948], [1.54, 5.769, -8.964], [1.71, 2.764, -8.965], [4.228, 4.414, -8.965], [4.033, 1.452, -8.965], [4.203, 7.081, -8.965], [1.736, 0.097, -8.965], [2.493, 4.316, -8.136], [0.001, -0.001, -8.136], [4.984, 5.755, -7.525], [2.492, 1.439, -7.525], [3.246, 3.004, -6.716], [0.754, 7.32, -6.716], [0.98, 4.322, -6.715], [3.472, 0.005, -6.716], [3.251, 5.624, -6.716], [0.76, 1.308, -6.716], [0.001, 2.878, -5.903], [2.493, 7.195, -5.903], [4.985, 0.0, -5.298], [2.492, 4.316, -5.298], [1.736, 8.505, -4.479], [4.228, 1.568, -4.48], [1.513, 2.877, -4.48], [4.228, 4.188, -4.479], [1.735, 5.884, -4.481], [4.006, 7.194, -4.48], [2.492, 1.439, -3.657], [0.0, 5.755, -3.657], [0.0, 2.878, -3.064], [2.492, 7.194, -3.064], [0.757, 4.445, -2.24], [3.249, 2.75, -2.24], [0.979, 1.439, -2.24], [3.249, 0.128, -2.24], [0.757, 7.066, -2.24], [3.471, 5.755, -2.24], [2.492, 4.316, -1.417], [0.0, 0.0, -1.417], [2.492, 1.439, -0.823], [0.0, 5.755, -0.823], [4.228, 1.311, 0.0], [1.736, 3.006, 0.0], [4.005, 4.316, 0.0], [1.736, 5.627, 0.0], [4.228, 7.322, 0.0], [1.513, 8.633, 0.0], [0.0, 2.878, 0.823], [2.492, 7.194, 0.823], [2.492, 4.316, 1.417], [4.984, 8.633, 1.417], [3.249, 5.884, 2.24], [0.757, 4.188, 2.24], [3.471, 2.878, 2.24], [0.757, 1.567, 2.24], [3.249, 8.505, 2.24], [0.979, 7.194, 2.24], [0.0, 5.755, 3.064], [2.492, 1.439, 3.064], [0.0, 2.878, 3.657], [2.492, 7.194, 3.657], [1.738, 2.75, 4.477], [4.225, 4.447, 4.477], [1.513, 5.752, 4.476], [4.23, 7.067, 4.477], [1.732, 0.13, 4.477], [4.005, 1.436, 4.477], [2.492, 4.317, 5.286], [4.983, 8.633, 5.286], [-0.0, 5.756, 5.898], [2.491, 1.439, 5.898], [3.444, 8.619, 6.726], [0.952, 4.302, 6.726], [3.249, 5.656, 6.727], [3.274, 2.991, 6.725], [0.782, 7.308, 6.725], [0.756, 1.339, 6.726], [2.491, 7.194, 7.709], [-0.001, 2.877, 7.709], [2.49, 4.316, 8.033], [4.983, 8.633, 8.033], [4.049, 7.268, 8.967], [1.557, 2.952, 8.967], [1.776, 5.806, 8.969], [4.268, 1.49, 8.969], [1.647, 8.507, 8.967], [4.139, 4.191, 8.967], [-0.002, 5.756, 9.521], [2.49, 1.439, 9.521], [4.069, 7.337, 11.27], [4.081, 4.167, 11.269], [4.318, 1.445, 11.268], [1.576, 3.02, 11.27], [1.589, 8.484, 11.269], [1.826, 5.762, 11.268], [4.996, 5.757, 13.223], [2.504, 1.44, 13.223], [4.991, 8.633, 13.262], [2.499, 4.317, 13.262], [4.991, 2.876, 13.27], [2.499, 7.192, 13.27], [1.663, 0.018, 15.292], [4.162, 7.183, 15.298], [1.67, 2.866, 15.298], [4.132, 1.434, 15.298], [1.64, 5.75, 15.298], [4.155, 4.334, 15.292], [0.016, 0.0, 17.35], [2.508, 7.196, 17.35], [0.016, 2.88, 17.35], [2.508, 1.437, 17.361], [0.016, 5.753, 17.361], [2.508, 4.317, 17.35], [1.655, 0.003, 19.409], [4.148, 7.193, 19.421], [1.656, 2.876, 19.421], [4.147, 1.439, 19.42], [1.655, 5.756, 19.42], [4.148, 4.319, 19.409], [0.033, 0.006, 21.472], [2.494, 7.206, 21.472], [0.002, 2.89, 21.472], [2.5, 1.421, 21.478], [0.008, 5.738, 21.478], [2.525, 4.322, 21.472]]}}], "run_times": ["structure search with the learned potential PET-MAD, 3 runs (148 to 237 atoms): 604 to 1,171 s each on 16 vCPUs (AMD EPYC).", "r²SCAN relaxation in our DFT code, 3 runs (148 to 237 atoms): 282 to 1,114 s each on 16 vCPUs (AMD EPYC).", "r²SCAN single point in our DFT code (208 atoms): 822 s on 16 vCPUs (AMD EPYC).", "r²SCAN single point in our DFT code (237 atoms): 158 s on 60 vCPUs (AMD EPYC).", "r²SCAN single point in our DFT code (148 atoms): 971 s on 16 vCPUs (Intel Xeon)."]}